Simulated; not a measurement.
{"series": "Selective deposition: each precursor, with no inhibitor, on two surfaces. The first is bare Cu(111), and the second is amorphous InGaZnO₄ with 6.9 OH per nm²", "what_changes": "the precursor", "about": "These values are gathered from the members' own records, and the series may have further members that aren't given here. A pair of members is compared in the methods that have both. The methods disagree on it if two put it in opposite orders, each by more than any stated margin, and it's otherwise too close to tell if one is within that margin. Signs are counted likewise. A percentage is null where the mean size is within the margin. Agreement between methods doesn't show that they're right.", "quantities": [{"quantity": "log₁₀ of the precursor's uptake on the first surface over that on the second, at 250 °C"}, {"quantity": "the precursor's binding energy on the first clean surface less that on the second, in eV, which is negative where the first binds it more strongly", "methods_and_checks": ["Plane-wave PAW DFT, on periodic slabs. Learned potentials quenched any glass and proposed the poses and paths, and r²SCAN+rVV10 refined the lowest, so it gives the structures, bond lengths and charges. The other functionals' energies are single points on those structures, with hybrids only where the slab has a gap. A lower pose or path may exist, and only a few sorts of first reaction were searched. This method's transition states missed our check against measurements: r²SCAN+rVV10 put 18 of 19, mostly of small molecules on silicon and metals, lower against the gas than experiments do, and was off by 0.38 eV on average (76% of their mean size, or 3.7 decades in a rate at 250 °C), and rev-vdW-DF2 by 0.30 eV (59%). A second check judged r²SCAN+rVV10's mean errors by pass marks that we fixed beforehand. Its measurements are mostly of small molecules, and its desorptions mostly of weakly bound ones, near 200 K. The 55 free-energy barriers to desorption from metals were 22% off, mostly too high, which passes, but is no better than guessing one value for all (rev-vdW-DF2 was 30% off, mostly too low, and misses). Without Au and Ag r²SCAN+rVV10's error is 32%, which would miss. The 31 on bare oxides and graphite were 18% off, which passes (rev-vdW-DF2 was 29% off, and misses). The 20 prefactors of desorption were 1.5 decades off, mostly too high, which only just passes, but is no better than guessing one value for all. The 16 free-energy barriers to a first reaction on metals were 26% off, mostly too low, which misses (rev-vdW-DF2 was 26% off, mostly too low, and misses). The 14 free-energy barriers to a layer's decomposition on metals were 51% off, mostly too high, which misses, and is no better than guessing one value for all (rev-vdW-DF2 was 50% off, and misses). The worst was four times too high, in a perfect layer that left its fragments no free site, and 3 more layers gave no value. The 10 chances that a precursor reacts at a collision were 4.2 decades off, too high in 8, which misses, and is no better than guessing one value for all (rev-vdW-DF2 was 4.0 decades off, too high in 8, and misses). About half of those references are our estimates from the dose that saturates a face, whereas the calculation is for its best site. The 12 chances that H₂ or CH₄ reacts at a collision with a metal were 1.6 decades off, too high in 12, which passes (rev-vdW-DF2 was 1.0 decades off, too high in 10, and passes). The 43 full layers' densities were 27% off, which misses. On metals the outcome was right for 42 of 43 molecules that react on heating, and 18 of 27 that leave whole, which misses. Another 5 of its slowest cases hadn't ended. No rate was checked for a precursor of Mo, Ru or Hf, on a native oxide, or for any precursor on a layer. These are calculated steps on ideal slabs, and no forecast of whether or where a film grows, even where the methods agree. A rule that we built on such steps called 22 of 50 published cases of selective deposition rightly (44%), where always saying “no selectivity” gets 25."], "members": [{"member": "Hf(MeCp)₂Me(OMe) [methoxo(methyl)bis(methylcyclopentadienyl)hafnium]", "r²SCAN+rVV10": 0.46, "rev-vdW-DF2": 0.49, "optB88-vdW": 0.67}, {"member": "Hf(NEtMe)₄ [tetrakis(ethylmethylamido)hafnium]", "note": "Its binding on InGaZnO₄ has these doubts. The face has rearranged under the bound molecule, in that 1 of its Ga–O bonds parted. The binding includes that, and no barrier to it was searched for. The bound molecule has a bond far longer than in the gas (Hf–N, by 21%), so it's only loosely called whole.", "r²SCAN+rVV10": 0.69, "rev-vdW-DF2": 0.93, "optB88-vdW": 1.19}, {"member": "Hf(OtBu)₄ [tetrakis(tert-butoxo)hafnium]", "note": "Its binding on InGaZnO₄ has these doubts. The face has rearranged under the bound molecule, in that 1 of its Ga–O bonds parted. The binding includes that, and no barrier to it was searched for. The bound molecule has a bond far longer than in the gas (Hf–O, by 20%), so it's only loosely called whole.", "r²SCAN+rVV10": 1.15, "rev-vdW-DF2": 1.41, "optB88-vdW": 1.59}, {"member": "HfCl₄ [hafnium tetrachloride]", "note": "Its binding on InGaZnO₄ has these doubts. The face has rearranged under the bound molecule, in that 3 of its Zn–O and 1 of its O–H bonds parted. The binding includes that, and no barrier to it was searched for. The bound molecule has a bond far longer than in the gas (Hf–Cl, by 23%), so it's only loosely called whole.", "r²SCAN+rVV10": 2.1, "rev-vdW-DF2": 2.09, "optB88-vdW": 2.3}, {"member": "HfCp(NMe₂)₃ [(cyclopentadienyl)tris(dimethylamido)hafnium]", "note": "Its binding on Cu(111) has these doubts. The bound molecule comes within 2.3 Å of its periodic image, so its energy includes that contact.", "r²SCAN+rVV10": 1.17, "rev-vdW-DF2": 1.33, "optB88-vdW": 1.56}], "agreement": {"margin": 0.05, "all methods": {"on_each_member's_sign": {"agree": 5, "disagree": 0}, "on_each_pair's_order": {"agree": 9, "disagree": 0, "too_close_to_tell": 1}}, "rev-vdW-DF2 against r²SCAN+rVV10": {"on_each_member's_sign": {"agree": 5, "disagree": 0}, "on_each_pair's_order": {"agree": 9, "disagree": 0, "too_close_to_tell": 1}, "mean_difference": 0.136, "mean_absolute_difference_as_percent_of_the_mean_size": 12.6, "mean_absolute_difference_in_changes_between_members_as_percent_of_their_mean_size": 19.9}, "optB88-vdW against r²SCAN+rVV10": {"on_each_member's_sign": {"agree": 5, "disagree": 0}, "on_each_pair's_order": {"agree": 9, "disagree": 0, "too_close_to_tell": 1}, "mean_difference": 0.348, "mean_absolute_difference_as_percent_of_the_mean_size": 31.2, "mean_absolute_difference_in_changes_between_members_as_percent_of_their_mean_size": 22.1}}}]}